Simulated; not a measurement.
{"step": "SiHCH3* → SiCH3* + H*", "face": "ScSi(010)", "about": "Part of a network of reactions for the thermal atomic layer deposition of ScSi on itself. The slab was cut from the crystal at rev-vdW-DF2's lattice (a = 3.975, b = 9.870, c = 3.658 Å), and is 7.6 Å thick, with its lowest 50% of atoms held and Sc and Si outermost. In rev-vdW-DF2 it had the lowest surface energy of 26 endings of 9 low-index faces that aren't polar, each in its smallest cell, at chemical potentials midway between those of the film's equilibria with its two neighbouring solids. In rev-vdW-DF2's tests of this slab with Cl, CO and an adatom, a finer k-mesh than the energies' moved an energy of adsorption by up to 0.01 eV (0.6%), a wider cell (where the site was the same) by 0.007 eV (0.3%), and more held layers by 0.02 eV (1.1%), where the percentages are of those energies' mean size. Its low work function can bring the program's warning of density in the vacuum, but 7.5 Å more vacuum moved the energies of HN(CH₃)₂, CH₃ and Br by at most 0.001 eV (0.1% of their binding).", "method": "Plane-wave PAW DFT in our DFT code. rev-vdW-DF2 made the structures and vibrations, from starts that learned potentials proposed, and r²SCAN+rVV10, optB88-vdW and RPBE are single points on those structures. optB88-vdW is close kin to rev-vdW-DF2, so their agreement shows little, and RPBE has no dispersion, so it binds large fragments too weakly. A star marks what is adsorbed. Each fragment is alone in its cell on a clean face, where a film that grows is crowded and rough. Energies are electronic, with no zero-point energy unless they say so. The slab is Sc32Si32, with its lowest 32 atoms held, in a cell of 1.16 nm² by 25 Å, with a dipole correction. Its k-mesh is 2×2 shifted for structures and 3×3 for energies, which are extrapolated from a Gaussian smearing of 0.2 eV. Each energy had a search for lower electronic states. rev-vdW-DF2's also tested for a magnet, and the other methods have spin only where it found one. Wavenumbers are with the slab held still, so by the reduced mass the stretch of a bond to one of its atoms is too low, by up to about half where that atom is much the lighter. Reactants and products are each at their lowest found, and apart, from runs that aren't among those timed here. Atoms count as bonded within 1.22 times the sum of their covalent radii plus 0.1 Å, and hollows of different stacking aren't told apart.", "search": "The learned potential PET-MAD began 18 scans and 40 guesses with the bonds half made, and refined the lowest, which it also tried at 24 other places. Another learned potential climbed from 32 copies of the lowest tops. DFT tried 3 of the lowest paths, and a lower one may exist. Moves between sites and conformers are taken to be faster than the step. One calculator jumped between all these structures, which is the likely cause of any warning on its trajectory's energy.", "known_errors": ["Against 15 barriers of small molecules on Ru, Rh, Ir and NiAl, derived from measurements (three are those of functionals that match molecular beams, one of them RPBE), the mean absolute error was 0.41 eV (46% of the mean size) in rev-vdW-DF2, 0.50 (55%) in r²SCAN+rVV10, 0.35 (39%) in optB88-vdW and 0.16 (18%) in RPBE. On average rev-vdW-DF2 put the 7 from the gas 0.56 eV (77%) too low, the 5 splittings on the surface 0.29 eV (31%) too low and the 3 recombinations 0.28 eV (22%) too high. In rev-vdW-DF2, 29 differences between them of over 0.2 eV (0.87 on average) were 58% off, and 86% had the right sign. So rev-vdW-DF2 missed our pass mark (0.2 eV and 25%, with differences under 50% off and 85% right in sign). RPBE met it. Trends between faces are barely tested. No measured case had a halogen, a precursor or a large ligand, or was on Mo or a silicide.", "A random 162 steps were searched again on PET-MAD alone, about three times as hard and from another seed. In rev-vdW-DF2 its top was over 0.1 eV lower (about 14% of a typical barrier) in 24, and that much higher in 11. Only 10 of the lower ones were converged saddles that lead to the products, and those were at most 0.5 eV lower.", "As a test of the program alone, VASP made r²SCAN+rVV10 single points on the same structures for 1099 steps of smaller fragments without spin. Its barriers differed from our DFT code's by a mean 0.004 eV (0.6% of their mean size), and by at most 0.03."], "outcome": "The top is a saddle that was converged on DFT's forces, with a negative curvature along its mode. DFT relaxations from its two sides gave the structures before and after it. Those could stop at 0.05 eV/Å, so either may be a shelf and no true minimum.", "top_above_the_reactants_eV": {"rev-vdW-DF2": 0.44, "r²SCAN+rVV10": 0.49, "optB88-vdW": 0.47, "RPBE": 0.54, "range": "0.10 eV, 21% of their mean size (0.05 eV without RPBE)"}, "reaction_energy_eV": {"rev-vdW-DF2": -0.17, "r²SCAN+rVV10": -0.21, "optB88-vdW": -0.18, "RPBE": -0.14, "range": "0.07 eV, 40% of their mean size (0.04 eV without RPBE)", "signs": "agree"}, "rates": {"about": "By transition-state theory, at kT/h over the highest in free energy of the top and the two sides, with no tunnelling, diffusion or count of equivalent paths. Where two fragments meet, a constant is per site, and is to be multiplied by both coverages. The adsorbate's atoms vibrate harmonically on a rigid slab, with imaginary modes and those under 50 cm⁻¹ raised to that, which understates the entropy of what is loosely bound.", "°C": [200, 300, 400], "forward": {"rev-vdW-DF2_zero_point_change_to_the_top_eV": -0.08, "rev-vdW-DF2_prefactor_over_the_top_at_300_°C_per_s": "3.9e+12", "log10_rate_constant_per_s": {"rev-vdW-DF2": [8.7, 9.4, 9.9], "r²SCAN+rVV10": [8.2, 9.0, 9.6], "optB88-vdW": [8.4, 9.2, 9.7], "RPBE": [7.6, 8.5, 9.2], "range": [1.1, 0.9, 0.7], "range_without_RPBE": [0.5, 0.4, 0.3]}}, "backward": {"rev-vdW-DF2_zero_point_change_to_the_top_eV": -0.03, "rev-vdW-DF2_prefactor_over_the_top_at_300_°C_per_s": "1.0e+13", "log10_rate_constant_per_s": {"rev-vdW-DF2": [6.8, 8.0, 8.8], "r²SCAN+rVV10": [5.9, 7.2, 8.1], "optB88-vdW": [6.4, 7.6, 8.4], "RPBE": [6.0, 7.3, 8.1], "range": [0.9, 0.8, 0.7], "range_without_RPBE": [0.9, 0.8, 0.7]}}}, "in_rev-vdW-DF2": {"apart": {"SiHCH3*": "Si to 2 Sc and 1 Si; H to 1 Sc", "SiCH3*": "Si to 4 Sc and 1 Si", "H*": "H to 2 Sc"}, "along_the_path": {"before": {"eV_against_the_top_on_the_structures_mesh": -0.32, "parting_Si5–H6_Å": 1.61, "bonded": "Si to 2 Sc and 1 Si; H to 1 Sc"}, "top": {"eV_against_the_top_on_the_structures_mesh": 0.0, "parting_Si5–H6_Å": 2.4, "bonded": "Si to 4 Sc and 1 Si; H to 2 Sc"}, "after": {"eV_against_the_top_on_the_structures_mesh": -0.01, "parting_Si5–H6_Å": 2.67, "bonded": "Si to 4 Sc and 1 Si; H to 2 Sc and 1 Si"}}, "at_the_top": {"bonds_to_the_slab_Å": {"Si5–Si(s)": [2.33], "Si5–Sc(s)": [2.73, 2.89, 3.04, 3.22], "H6–Sc(s)": [2.05, 2.08]}, "own_bonds_Å": {"C1–H2": 1.1, "C1–H3": 1.12, "C1–H4": 1.12, "C1–Si5": 1.97}, "bader_charge_e": -1.2, "bader_charges_e": {"C1": -0.67, "H2": 0.04, "H3": -0.05, "H4": -0.06, "Si5": 0.08, "H6": -0.53}, "work_function_eV": {"clean": 2.93, "with_it": 3.12}, "d_band_centre_of_the_bonded_atoms_when_clean_eV": 1.38, "largest_move_of_a_slab_atom_Å": 0.36, "wavenumbers_cm-1": "261i 96 126 163 220 243 284 570 711 720 743 1078 1278 1316 1428 2764 2803 2965", "structure_Å": "C1 0.00 0.00 2.43; H2 -0.13 0.22 3.50; H3 1.10 0.06 2.27; H4 -0.25 -1.09 2.35; Si5 -1.16 1.31 1.53; H6 -2.56 -0.57 1.03; Si(s) -1.08 0.99 -0.77; Sc(s) 1.49 1.01 0.08; Sc(s) -3.67 0.91 0.14; Sc(s) -0.99 -1.57 0.10; Sc(s) -1.32 3.62 0.09"}}, "run_times": ["a search for a fragment's poses with the learned potential PET-MAD (70 atoms): 168 s on 16 vCPUs (AMD EPYC).", "a search for a step's saddles with the learned potential PET-MAD (70 atoms): 414 s on 16 vCPUs (AMD EPYC).", "rev-vdW-DF2 search for a saddle and its ends in our DFT code, with the learned potential PET-MAD choosing the steps, 2 runs (70 atoms): 158 to 5,326 s each on 16 vCPUs (Intel Xeon).", "rev-vdW-DF2 relaxation of a slab in our DFT code (64 atoms): 66 s on 16 vCPUs (Intel Xeon).", "rev-vdW-DF2 single point on a slab in our DFT code, with a search for lower electronic states, 3 runs (64 to 70 atoms): 26 to 242 s each on 16 vCPUs (AMD EPYC, Intel Xeon).", "r²SCAN+rVV10 single point on a slab in our DFT code, with a search for lower electronic states, 2 runs (64 to 70 atoms): 99 to 271 s each on 16 vCPUs (AMD EPYC, Intel Xeon).", "optB88-vdW single point on a slab in our DFT code, with a search for lower electronic states, 2 runs (64 to 70 atoms): 34 to 97 s each on 16 vCPUs (AMD EPYC, Intel Xeon).", "RPBE single point on a slab in our DFT code, with a search for lower electronic states, 2 runs (64 to 70 atoms): 30 to 48 s each on 16 vCPUs (AMD EPYC, Intel Xeon).", "searches for saddles and their ends with a learned potential, and not DFT (70 atoms): 26 s on one shared H100.", "rev-vdW-DF2 force constants of an adsorbate by finite differences in our DFT code (70 atoms): 461 s on 16 vCPUs (AMD EPYC)."]}